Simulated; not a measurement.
{"fragment": "Al(CH3)3", "formula": "AlC3H9", "face": "γ-TiAl(110)", "about": "Part of a network of reactions for the thermal atomic layer deposition of TiAl on itself. The slab was cut from the crystal at rev-vdW-DF2's lattice (a = 2.808, c = 4.064 Å), and is 8.4 Å thick, with its lowest 57% of atoms held and Al outermost. Its indices are those of the usual four-atom cell, whose a is √2 times that one. In rev-vdW-DF2 it had the lowest surface energy, by only 1 to 3%, of 8 endings of 5 low-index faces that aren't polar, each in its smallest cell, at chemical potentials midway between those of the film's equilibria with its two neighbouring solids. In rev-vdW-DF2's tests of this slab with Cl, CO and an adatom, a finer k-mesh than the energies' moved an energy of adsorption by up to 0.02 eV (1.3%), a wider cell (where the site was the same) by 0.02 eV (1.4%), and more held layers by 0.09 eV (6.0%), where the percentages are of those energies' mean size. The film is taken to be this form of the crystal, though it may grow in another, or be amorphous. The clean slab has no moment in rev-vdW-DF2, but r²SCAN+rVV10 has a magnetic state that is 5 meV an atom lower, which isn't used.", "method": "Plane-wave PAW DFT. rev-vdW-DF2 made the structures and vibrations, from starts that learned potentials proposed, and r²SCAN+rVV10, optB88-vdW and RPBE are single points on those structures. optB88-vdW is close kin to rev-vdW-DF2, so their agreement shows little, and RPBE has no dispersion, so it binds large fragments too weakly. A star marks what is adsorbed. Each fragment is alone in its cell on a clean face, where a film that grows is crowded and rough. Energies are electronic, with no zero-point energy unless they say so. The slab is Al48Ti36, with its lowest 48 atoms held, in a cell of 1.37 nm² by 25 Å, with a dipole correction. Its k-mesh is 2×2 shifted for structures and 3×3 for energies, which are extrapolated from a Gaussian smearing of 0.2 eV. Each energy had a search for lower electronic states. rev-vdW-DF2's also tested for a magnet, and the other methods have spin only where it found one. Free molecules and solids were relaxed in rev-vdW-DF2 too, in cells and meshes of their own, and each method has one cutoff for them and the slab. Atoms count as bonded within 1.22 times the sum of their covalent radii plus 0.1 Å, and hollows of different stacking aren't told apart. Wavenumbers are with the slab held still, so by the reduced mass the stretch of a bond to one of its atoms is too low, by up to about half where that atom is much the lighter.", "search": "The learned potential PET-MAD relaxed 112 starts, which were made by bringing the free molecule down onto the face, and as that could put its centre on the slab, 48 more that were docked. It then tried 64 changes to the lowest. Another learned potential relaxed 144 more starts. DFT relaxed 5 of the proposed structures.", "known_errors": ["Against 9 binding energies of H, O and small molecules on Ru, Rh and Ir, derived from measurements, the mean absolute error was 0.33 eV (29% of the mean size) in rev-vdW-DF2, 0.49 (43%) in r²SCAN+rVV10, 0.33 (29%) in optB88-vdW and 0.29 (25%) in RPBE. In rev-vdW-DF2, all of them were too strong. RPBE's error is mostly that of NH₃ and two alkanes, which it binds too weakly or not at all. In rev-vdW-DF2, 7 differences between them of over 0.2 eV (0.61 on average) were 25% off, and 100% had the right sign. So rev-vdW-DF2 missed our pass mark (0.2 eV and 25%, with differences under 50% off and 85% right in sign). Trends between faces are barely tested. No measured case had a halogen, a precursor or a large ligand, or was on Mo or a compound.", "In all 26 whole reactions that were checked against tabulated enthalpies (of metal halides, carbonyls and RuO₄), all four methods put the way from the gaseous precursor to the film too far uphill, by a mean 1.6 to 1.9 eV a molecule (47% to 57% of the mean size). Their spread doesn't show this error, and how it's shared among the steps is unknown.", "A random 75 early fragments were searched again, about three times as hard and from another seed. In rev-vdW-DF2 that found a state over 0.1 eV lower (3% of a mean formation energy) in 6 of them, by at most 0.8 eV. The larger ones among them had had about 50 to 65 starts on PET-MAD, where later ones have 112."], "adsorption_energy_eV": {"reaction": "Al(CH3)3(g) → Al(CH3)3*", "rev-vdW-DF2": -0.98, "r²SCAN+rVV10": -1.2, "optB88-vdW": -0.94, "RPBE": -0.14, "range": "1.06 eV, 130% of their mean size (0.26 eV without RPBE)", "signs": "agree"}, "formation_energy_eV": {"reaction": "Al(solid) + 3 CH4(g) → Al(CH3)3* + 1.5 H2(g)", "rev-vdW-DF2": 1.03, "r²SCAN+rVV10": 0.98, "optB88-vdW": 0.88, "RPBE": 1.96, "range": "1.08 eV, 89% of their mean size (0.15 eV without RPBE)", "signs": "agree"}, "desorption": {"about": "Whole, by detailed balance with an ideal gas, assuming that every collision sticks with no barrier, on 15 sites a nm². It may react sooner. The adsorbate's atoms vibrate harmonically on a rigid slab, with imaginary modes and those under 50 cm⁻¹ raised to that, which understates the entropy of what is loosely bound.", "°C": [200, 300, 400], "rev-vdW-DF2_zero_point_change_on_adsorbing_eV": 0.02, "free_energy_of_adsorption_at_10_Pa_eV": {"rev-vdW-DF2": [0.38, 0.66, 0.93], "r²SCAN+rVV10": [0.16, 0.44, 0.71], "optB88-vdW": [0.42, 0.7, 0.97]}, "log10_rate_constant_per_s": {"rev-vdW-DF2": [8.1, 9.7, 10.9], "r²SCAN+rVV10": [5.7, 7.8, 9.2], "optB88-vdW": [8.5, 10.1, 11.2], "range": [2.8, 2.3, 2.0]}, "unbound_at_this_structure_or_too_weakly_bound_for_a_rate_in": ["RPBE"]}, "in_rev-vdW-DF2": {"bonded": "Al to 4 Al and 1 Ti; C to 1 Al (×2)", "bonds_to_the_slab_Å": {"Al1–Al(s)": [2.67, 2.67, 3.15, 3.16], "Al1–Ti(s)": [2.9], "C2–Al(s)": [2.26], "C10–Al(s)": [2.25]}, "own_bonds_Å": {"Al1–C2": 2.17, "Al1–C6": 1.99, "Al1–C10": 2.18}, "bader_charge_e": -0.82, "bader_charges_e": {"Al1": 1.61, "C2": -0.88, "C6": -0.68, "C10": -0.88}, "work_function_eV": {"clean": 4.29, "with_it": 4.12}, "d_band_centre_of_the_bonded_atoms_when_clean_eV": 1.13, "largest_move_of_a_slab_atom_Å": 0.19, "wavenumbers_cm-1": "43 80 96 102 115 135 145 159 221 223 239 301 388 399 511 550 583 605 643 648 670 1179 1185 1202 1370 1381 1388 1391 1393 1404 2896 2897 2899 2946 2947 2965 2971 3005 3011", "poses_and_their_eV_above_it_on_the_structures_mesh": [["Al to 4 Al and 1 Ti; C to 1 Al (×2)", 0.0], ["Al to 2 Al and 1 Ti; C to 1 Al (×2)", 0.0]], "structure_Å": "Al1 0.00 0.00 1.59; C2 -1.62 -1.19 2.41; H3 -2.70 -1.39 2.26; H4 -1.18 -2.15 2.71; H5 -1.63 -0.51 3.28; C6 0.04 1.55 2.85; H7 -0.81 2.24 2.69; H8 0.96 2.15 2.74; H9 0.00 1.21 3.90; C10 1.61 -1.23 2.40; H11 2.70 -1.35 2.30; H12 1.52 -0.60 3.30; H13 1.20 -2.23 2.62; Ti(s) 0.00 0.36 -1.29; Al(s) 2.01 -1.05 0.19; Al(s) -2.02 -1.04 0.19; Al(s) 2.03 1.78 -0.03; Al(s) -2.03 1.78 -0.04"}, "doubts": ["Some of these results are doubtful; see the notes after them."], "notes_on_the_results": {"doubts": ["In DFT 2 of its 5 starts didn't stay whole, and the lowest of those became Al(CH3)* + 2 CH3*, so this minimum may be a high and short-lived one, whose energy is no guide to how strongly the face binds it."]}, "run_times": ["a search for a fragment's poses with the learned potential PET-MAD (97 atoms): 925 s on 16 vCPUs (Intel Xeon).", "relaxations with a learned potential, and not DFT (97 atoms): 24 s on one shared H100.", "rev-vdW-DF2 relaxation of a slab, 6 runs (84 to 97 atoms): 24 to 309 s each on 16 vCPUs (AMD EPYC, Intel Xeon).", "rev-vdW-DF2 single point on a slab, with a search for lower electronic states, 4 runs (84 to 97 atoms): 22 to 826 s each on 16 vCPUs (AMD EPYC, Intel Xeon).", "r²SCAN+rVV10 single point on a slab, with a search for lower electronic states, 2 runs (84 to 97 atoms): 85 to 172 s each on 16 vCPUs (AMD EPYC).", "optB88-vdW single point on a slab, with a search for lower electronic states, 2 runs (84 to 97 atoms): 35 to 57 s each on 16 vCPUs (AMD EPYC).", "RPBE single point on a slab, with a search for lower electronic states, 2 runs (84 to 97 atoms): 26 to 111 s each on 16 vCPUs (AMD EPYC, Intel Xeon).", "rev-vdW-DF2 force constants of an adsorbate by finite differences in the DFT code, 3 runs (97 atoms): 304 to 916 s each on 16 vCPUs (AMD EPYC, Intel Xeon)."]}